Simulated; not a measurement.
{"formula": "La2AgZn4Ge3", "space_group": "P-4m2", "property": "electric field gradients and quadrupole couplings", "method": {"name": "r²SCAN", "program": "dft", "known_error": "In our tests on 74 crystals, 83 quadrupole couplings of various elements lay typically 10% from the measured ones, and within 25% four times in five, though small ones can be far off."}, "notes": ["The gradients are for atoms at rest. Vzz is the tensor's principal value of largest size. A coupling is the size of eQVzz/h, for the isotope's tabulated quadrupole moment Q (Stone, IAEA, INDC(NDS)-0833, 2021). A site's number counts its element's sites in the structure's order."], "caution": "Some of these results are doubtful; see the notes after them.", "structure": {"cell": {"a": 4.321, "c": 10.58}, "sites": [["La", "2g", 0, 0.5, 0.2521], ["Ag", "1a", 0, 0, 0], ["Zn", "1c", 0.5, 0.5, 0.5], ["Zn", "1d", 0, 0, 0.5], ["Zn", "2g", 0, 0.5, 0.8685], ["Ge", "1b", 0.5, 0.5, 0], ["Ge", "2g", 0, 0.5, 0.6354]], "relaxed_in": "r²SCAN", "starting_structure": "a calculated one from the Alexandria database"}, "values": {"sites": {"La": {"Vzz_1e21_V_per_m2": -6.29, "asymmetry": 0.63, "Vzz_axis": "at right angles to c", "isotope": "139La", "quadrupole_coupling_size_MHz": 31.3, "highest_NQR_line_MHz": 6.43}, "Ag": {"Vzz_1e21_V_per_m2": -9.44, "asymmetry": 0.0}, "Zn1": {"Vzz_1e21_V_per_m2": -2.31, "asymmetry": 0.0, "isotope": "67Zn", "quadrupole_coupling_size_MHz": 6.82, "highest_NQR_line_MHz": 2.05}, "Zn2": {"Vzz_1e21_V_per_m2": -2.7, "asymmetry": 0.0, "isotope": "67Zn", "quadrupole_coupling_size_MHz": 7.96, "highest_NQR_line_MHz": 2.39}, "Zn3": {"Vzz_1e21_V_per_m2": -2.44, "asymmetry": 0.35, "isotope": "67Zn", "quadrupole_coupling_size_MHz": 7.18, "highest_NQR_line_MHz": 2.11}, "Ge1": {"Vzz_1e21_V_per_m2": -7.42, "asymmetry": 0.0, "isotope": "73Ge", "quadrupole_coupling_size_MHz": 35.2, "highest_NQR_line_MHz": 5.86}, "Ge2": {"Vzz_1e21_V_per_m2": 3.13, "asymmetry": 0.29, "isotope": "73Ge", "quadrupole_coupling_size_MHz": 14.8, "highest_NQR_line_MHz": 2.46}}}, "ground_state": {"method": "r²SCAN", "program": "dft", "energy_above_hull_meV_per_atom": 26, "magnetic_order": "none"}, "notes_on_the_results": {"notes": ["At Ag, Zn1, Zn2, Zn3, Ge1 and Ge2, a coarser mesh of k-points may change the gradient by up to a quarter, or by 0.04 × 10²¹ V/m² where it is small."]}, "run_times": {"this_property": ["r²SCAN single point with electric field gradients, 2 runs (10 atoms): 18 s (968 k-points) and 26 s (1,960 k-points) on 16 vCPUs (AMD EPYC)."]}}